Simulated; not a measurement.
{"formula": "Ba2PdGe", "space_group": "Amm2", "property": "relaxed structure and formation energy", "method": {"name": "r²SCAN", "program": "dft", "known_error": "On alloys and other crystals with few anions or none in our tests, it missed measured formation enthalpies by 0.05 eV per atom and volumes by 1.5% on average. Its competing phases and elements may have used any of our builds. Put on one zero, their energies agreed within 0.13 meV per atom in nine of ten, but about one magnetic run in fifty ended in another state."}, "notes": ["A learned potential took the relaxation's first steps, and DFT finished it. No distortion of lower symmetry was looked for, except any that an order of spins or orbitals brings, so the crystal may be unstable against one.", "The hull is built from a list of measured and predicted phases of these elements, in the same method. Most of those were relaxed by a learned potential and then loosely by DFT, which in a few left the potential's cell as it was.", "In our tests the cohesive energies of 22 transition metals missed by 0.4 eV per atom on average, and a compound carries its elements' errors in proportion.", "The states at the Fermi level are averaged over about 0.1 eV.", "A label such as Ba1 counts that element's sites, in the structure's order.", "The formation energy is relative to bcc Ba, fcc Pd (ferromagnetic in r²SCAN, unlike the real metal; the moments lower that metal by about 10 meV per Pd atom) and diamond Ge."], "caution": "Some of these results are doubtful; see the notes after them.", "values": {"formation_energy_eV_per_atom": -0.652, "energy_above_hull_meV_per_atom": 43, "cohesive_energy_eV_per_atom": 3.67, "band_gap_eV": 0.0, "states_at_fermi_level_per_eV_per_atom": 0.4, "unenhanced_sommerfeld_coefficient_mJ_per_K2_per_mol_of_atoms": 0.94, "density_g_per_cm3": 5.8, "volume_Å3_per_atom": 32.48, "magnetic_order": "none", "dimensions_of_bonding": 3, "is_polar": true, "nearest_neighbours_Å": {"Pd–Ge": 2.54, "Ba–Ge": 3.27, "Ba–Pd": 3.28}, "neighbours": {"Ba1": "3 Pd (2 at 3.28 and 1 at 3.38 Å), 4 Ge at 3.63 Å and 6 Ba (2 at 3.99 and 4 at 4.12 Å)", "Ba2": "3 Ge (2 at 3.27 and 1 at 3.40 Å), 4 Pd at 3.63 Å and 6 Ba (2 at 3.99 and 4 at 4.12 Å)", "Pd": "2 Ge at 2.54 Å (136° apart) and 7 Ba (2 at 3.28, 1 at 3.38 and 4 at 3.63 Å)", "Ge": "2 Pd at 2.54 Å (136° apart) and 7 Ba (2 at 3.27, 1 at 3.40 and 4 at 3.63 Å)"}, "lowest_mixture_of_other_formulas": [{"formula": "Ba2Ge", "space_group": "Pnma", "share_of_atoms": 0.375, "formation_energy_eV_per_atom": -0.64, "structure_is_from": "the Materials Project"}, {"formula": "BaPdGe", "space_group": "P2_13", "share_of_atoms": 0.375, "formation_energy_eV_per_atom": -0.822, "structure_is_by_analogy": true}, {"formula": "BaPd", "space_group": "P6_3/mmc", "share_of_atoms": 0.25, "formation_energy_eV_per_atom": -0.589, "structure_is_from": "the Materials Project"}], "energy_above_that_mixture_meV_per_atom": 43}, "structure": {"cell": {"a": 4.702, "b": 5.046, "c": 10.951}, "sites": [["Ba", "2a", 0, 0, 0], ["Ba", "2b", 0.5, 0, 0.2939], ["Pd", "2a", 0, 0, 0.6912], ["Ge", "2b", 0.5, 0, 0.604]], "relaxed_in": "r²SCAN", "before_relaxation": {"source": "a calculated one from the Open Quantum Materials Database", "space_group": "Amm2", "cell": {"a": 4.709, "b": 5.086, "c": 11.137}, "sites": [["Ba", "2a", 0, 0, 0], ["Ba", "2b", 0.5, 0, 0.2933], ["Pd", "2a", 0, 0, 0.6919], ["Ge", "2b", 0.5, 0, 0.604]]}}, "notes_on_the_results": {"notes": ["Another structure of this formula, one from Alexandria in space group R3m, lies 13 meV per atom below the crystal. That structure has a formation energy of −0.665 eV per atom and 39.8 Å³ per atom, and is listed with 4 atoms in its primitive cell. On its own mesh of k-points, that structure's gap is zero in r²SCAN.", "No moments survive from a start with parallel spins."]}, "run_times": {"relaxation_and_ground_state": ["The learned potential PET-MAD, first guess at the structure, which DFT may not use (4 atoms): 10 s on 4 vCPUs (AMD EPYC).", "r²SCAN single point, 3 runs (4 atoms): from 8 s (256 k-points, light settings) to 16 s (96 k-points, spin-polarised) on 4 vCPUs (AMD EPYC), summing to 36 s.", "r²SCAN relaxation (4 atoms, 336 k-points, 4 steps): 16 s on 4 vCPUs (AMD EPYC).", "r²SCAN relaxation (4 atoms, 1,512 k-points, 5 steps): 19 s on 16 vCPUs (AMD EPYC).", "r²SCAN single point with band energies (4 atoms, 360 k-points, bands at 284 k-points): 24 s on 4 vCPUs (AMD EPYC).", "Together these used 11 vCPU-minutes."]}}